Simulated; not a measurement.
{"material": "amorphous SiO₂/largely crystalline HfO₂ with an oxide layer of U, at 10.9×10¹⁴ cations/cm²", "family": "thinner and thicker dipole layers between amorphous silica and largely crystalline hafnia", "design": {"dopant": "U", "codopant": null, "share": 50, "cations": 12}, "added_cations_1e14_per_cm2": {"U": 10.88}, "method": "Learned potentials made this structure. NEP89 quenched the two films, and PET-MAD relaxed them, and then, with every mass set to 25 u, melted the middle of the stack at 5000 K, held it at 3200 K for 4.5 ps, cooled it to 1400 K in 9 ps and then to 100 K, and relaxed it. r²SCAN at 500 eV (PAW, Γ point, dipole correction) then relaxed it for up to 12 steps, towards 0.12 eV/Å. Atoms tagged 0 stayed where the potentials put them, and those tagged 2 moved as one body. The undoped stacks' and crystalline oxides' values were calculated beforehand in the DFT code, with the same PAW files. A threshold shift is the vacuum step of a blank, which is the same stack with a layer of HfO₂, less this stack's. The blank's layer has as many cations as this one. What HSE06 adds to the blank is taken from a blank with eight. No cell was tested for whether bonds still join the silica to the hafnia.", "check_against_measurements": "At this dose the method failed its check. With La, Al and Y, mean shifts from the blank were 0.37 V off, where predicting no shift gives 0.29, though the three came out in the measured order. From the stack with no layer, which wasn't the check's zero, they were 0.20 V off. The measured values were interpolated or scaled from other doses, and the other elements and quantities are unchecked at this one. No measured shift was compared for U.", "limits": "There is no silicon channel, gate metal or fixed charge, and the layer was put at the interface by hand. The potentials have no explicit long-range electrostatics. PET-MAD's energies favour large dipoles more than r²SCAN's do, so it probably exaggerates differences between layers. The slab's free faces can set its gap. The melt's height is fixed by an assumed volume for each oxide, which the added thickness mostly repeats.", "note": "This is one small glass. Its step scatters from glass to glass by 0.6 to 1.2 V, depending on the layer, so only the mean of many is a prediction. A state's shares are as the DFT code divides it among the atoms, and another division would give other shares.", "zero_of_the_shifts": "The blank only adds HfO₂ to HfO₂, which should shift nothing, yet its vacuum step lies 0.41 ± 0.05 V from that of the stack with no layer, for an unknown cause. So the zero of these shifts is unsure by about that much, and those from the blank were mostly more negative than the measured ones. This layer's mean shift is negative from the blank and positive from the stack with no layer, so the calculation doesn't show which way it moves a threshold.", "threshold_shift_of_all_cells_V": {"mean": -0.301, "standard_error": 0.068, "cells": 117, "mean_from_the_stack_with_no_layer": 0.096}, "r2SCAN": {"vacuum_step_hafnia_less_silica_eV": -0.724, "slab_gap_eV": 1.169, "highest_filled_state_shares": {"Si": 0.0, "O": 0.95, "Hf": 0.04, "U": 0.0}, "lowest_empty_state_shares": {"Si": 0.0, "O": 0.09, "Hf": 0.0, "U": 0.9}, "threshold_shift_V": -0.9, "largest_force_left_eV_per_angstrom": 0.109, "dopants": {"U": {"effective_coordination_number": 4.54, "oxygen_bond_angstrom": 2.013, "share_of_its_oxygens_on_Si": 0.19, "share_of_its_oxygens_on_Hf": 0.58}}, "Si_O_Si_bridges": 42, "oxygens_on_one_Si": 13, "O_O_bonds": 0}, "structure_from_the_learned_potentials": {"cell_angstrom": [10.5, 10.5, 33.0], "elements": "Si Si O O O O Si Si O Si Si Si O O Si O O O O O Si Si Si O Si Si O O Si Si O Si O O O O O Si Si O O O O O O O O O O O Si O Si O O O Si O O O Si O O O O O O O O Si Si O O O O O Hf Hf Hf O O O Hf O O O O O Hf O Hf O Hf O O O O Hf O O Hf O Hf Hf Hf O O Hf Hf O Hf O O O O O Hf O O O O O Hf Hf Hf O Hf O Hf O O O O O O Hf O O O O O Hf O Hf O U O O O O O U O U O O O O O U O O O U O U O U O O O O O O O O O U U O O U O O O O O U O O O U", "tags": "111011101000100000101010100111110001000011100110010010100101111001100101112111111212122221212121122212221112112222121112212121122211112222221121111111111111111111111111111111111111111111111111", "positions_angstrom": [[3.599, 10.217, 12.737], [8.047, 1.122, 9.298], [0.404, 1.99, 17.303], [2.651, 1.291, 7.341], [1.332, 0.315, 9.507], [8.724, 2.805, 14.034], [6.424, 10.16, 13.468], [8.625, 1.405, 6.232], [2.017, 4.391, 16.634], [2.862, 2.906, 7.272], [1.826, 6.92, 8.625], [10.411, 3.842, 6.182], [8.303, 6.227, 12.656], [6.499, 3.457, 7.505], [7.624, 4.631, 7.549], [4.256, 3.054, 6.35], [7.015, 5.874, 6.725], [8.949, 10.359, 5.809], [0.001, 0.508, 14.204], [7.37, 8.236, 5.684], [7.225, 9.029, 16.05], [3.783, 0.12, 7.379], [2.043, 4.031, 9.896], [3.461, 9.398, 6.348], [9.285, 9.942, 14.143], [7.291, 8.768, 8.89], [8.755, 1.414, 7.875], [3.63, 8.33, 16.592], [0.42, 1.413, 10.262], [7.631, 3.896, 10.352], [8.616, 9.756, 15.643], [1.786, 4.22, 13.038], [2.096, 7.242, 5.478], [6.136, 8.044, 8.0], [7.091, 1.838, 5.746], [4.105, 8.502, 19.719], [9.135, 4.276, 7.095], [0.604, 6.722, 5.966], [6.324, 7.329, 6.536], [3.176, 3.6, 8.73], [0.749, 1.268, 11.808], [2.988, 9.809, 11.307], [7.208, 2.392, 9.879], [7.843, 4.937, 9.113], [9.776, 2.42, 5.6], [7.536, 7.868, 10.183], [6.292, 1.966, 17.476], [1.421, 3.504, 6.765], [3.222, 7.095, 7.801], [0.836, 2.911, 9.717], [3.409, 7.758, 6.323], [8.639, 8.682, 7.931], [3.322, 4.397, 15.681], [4.869, 7.239, 5.814], [1.715, 8.272, 9.506], [10.0, 7.893, 5.701], [8.78, 8.806, 6.282], [1.772, 5.607, 9.61], [7.026, 10.352, 9.138], [8.991, 3.732, 11.24], [1.108, 1.319, 13.353], [6.639, 4.633, 11.406], [1.138, 2.891, 13.723], [5.224, 0.85, 7.154], [3.758, 9.966, 8.84], [9.91, 8.504, 13.723], [2.373, 3.977, 11.521], [0.204, 5.249, 5.345], [0.657, 6.54, 7.583], [2.458, 9.694, 9.796], [5.748, 2.313, 6.633], [9.369, 0.95, 10.204], [6.261, 10.016, 19.925], [6.263, 2.421, 24.023], [7.885, 2.449, 27.649], [9.103, 5.453, 15.03], [0.103, 6.82, 14.409], [1.88, 4.34, 23.445], [0.306, 0.733, 23.364], [8.111, 8.27, 21.02], [4.189, 0.317, 21.615], [2.635, 5.954, 27.643], [1.055, 3.78, 18.28], [10.327, 2.452, 27.592], [5.024, 1.984, 19.678], [7.887, 5.948, 27.644], [2.629, 9.453, 27.647], [10.281, 7.705, 25.636], [9.032, 7.701, 27.222], [4.261, 4.626, 18.716], [6.445, 9.449, 26.122], [1.635, 0.574, 21.879], [9.033, 0.698, 27.224], [7.369, 4.425, 22.358], [7.558, 4.196, 25.833], [1.24, 2.463, 24.026], [1.488, 7.684, 18.824], [3.779, 0.7, 27.222], [5.031, 0.699, 25.638], [7.56, 0.697, 25.836], [0.008, 7.813, 23.485], [5.032, 7.698, 25.635], [3.779, 7.702, 27.219], [3.781, 4.201, 27.224], [5.317, 0.692, 23.339], [8.545, 0.674, 19.388], [8.991, 5.748, 20.87], [1.196, 5.954, 26.116], [10.478, 6.927, 19.946], [3.992, 2.491, 22.976], [6.445, 5.948, 26.121], [7.559, 7.7, 25.834], [5.031, 4.2, 25.639], [10.282, 0.7, 25.636], [9.407, 9.673, 22.915], [10.328, 5.953, 27.589], [1.56, 8.15, 16.958], [5.577, 7.14, 21.812], [10.47, 9.797, 20.006], [2.309, 7.705, 25.828], [2.31, 0.704, 25.831], [10.369, 4.142, 22.526], [6.444, 2.446, 26.122], [7.539, 6.479, 22.104], [1.193, 9.454, 26.117], [5.674, 9.281, 23.913], [4.667, 7.404, 23.602], [10.323, 9.454, 27.592], [1.196, 2.453, 26.119], [2.634, 2.453, 27.648], [8.93, 7.097, 18.594], [4.277, 3.118, 15.8], [1.093, 6.088, 23.992], [8.746, 7.022, 23.459], [5.07, 9.449, 27.59], [9.032, 4.198, 27.22], [5.076, 2.449, 27.596], [5.078, 5.953, 27.595], [7.88, 9.45, 27.655], [2.31, 4.202, 25.833], [6.209, 6.019, 23.97], [5.469, 4.135, 23.253], [10.282, 4.199, 25.634], [5.991, 3.614, 18.865], [0.739, 5.171, 19.611], [2.615, 9.32, 20.97], [2.489, 10.495, 19.455], [8.042, 10.396, 13.198], [6.376, 1.13, 14.595], [3.656, 8.87, 13.632], [9.638, 4.491, 17.594], [4.224, 7.437, 14.958], [5.077, 6.504, 13.538], [3.391, 2.378, 20.964], [0.555, 5.309, 13.075], [6.626, 9.545, 17.408], [2.166, 3.784, 21.561], [2.927, 4.686, 14.095], [1.933, 7.267, 15.008], [9.133, 3.629, 21.22], [4.23, 5.718, 16.073], [9.426, 1.578, 22.049], [6.906, 0.602, 22.181], [6.32, 6.897, 11.633], [2.604, 0.727, 13.517], [5.119, 10.434, 18.603], [10.355, 7.149, 16.408], [4.567, 6.19, 20.066], [2.474, 2.601, 19.208], [6.837, 4.414, 17.104], [5.113, 0.285, 12.675], [10.442, 2.539, 19.727], [1.101, 9.475, 24.068], [6.135, 9.168, 14.826], [0.704, 9.863, 17.157], [7.347, 7.391, 16.167], [4.786, 6.872, 10.655], [6.404, 2.792, 15.649], [8.577, 4.405, 13.19], [6.354, 5.824, 19.501], [6.408, 8.689, 12.462], [8.534, 5.952, 17.046], [4.04, 0.378, 17.272], [6.548, 4.135, 14.287], [7.745, 3.316, 19.908], [3.173, 8.441, 22.62], [2.944, 6.372, 20.808], [8.408, 10.226, 21.147], [3.716, 5.405, 23.488], [0.694, 7.806, 21.591], [4.962, 4.135, 21.211], [0.183, 0.69, 18.664]]}, "structure_after_r2SCAN": {"cell_angstrom": [10.5, 10.5, 33.0], "elements": "Si Si O O O O Si Si O Si Si Si O O Si O O O O O Si Si Si O Si Si O O Si Si O Si O O O O O Si Si O O O O O O O O O O O Si O Si O O O Si O O O Si O O O O O O O O Si Si O O O O O Hf Hf Hf O O O Hf O O O O O Hf O Hf O Hf O O O O Hf O O Hf O Hf Hf Hf O O Hf Hf O Hf O O O O O Hf O O O O O Hf Hf Hf O Hf O Hf O O O O O O Hf O O O O O Hf O Hf O U O O O O O U O U O O O O O U O O O U O U O U O O O O O O O O O U U O O U O O O O O U O O O U", "tags": "111011101000100000101010100111110001000011100110010010100101111001100101112111111212122221212121122212221112112222121112212121122211112222221121111111111111111111111111111111111111111111111111", "positions_angstrom": [[3.685, 10.296, 12.749], [8.061, 1.115, 9.298], [0.897, 2.007, 17.491], [2.651, 1.291, 7.341], [1.36, 0.3, 9.531], [8.746, 2.846, 14.182], [6.535, 10.178, 13.548], [8.625, 1.405, 6.232], [2.383, 4.411, 16.75], [2.862, 2.906, 7.272], [1.826, 6.92, 8.625], [10.411, 3.842, 6.182], [8.322, 6.291, 12.732], [6.499, 3.457, 7.505], [7.624, 4.631, 7.549], [4.256, 3.054, 6.35], [7.015, 5.874, 6.725], [8.949, 10.359, 5.809], [0.11, 0.553, 14.26], [7.37, 8.236, 5.684], [7.425, 8.989, 16.116], [3.783, 0.12, 7.379], [2.063, 4.028, 9.902], [3.461, 9.398, 6.348], [9.42, 9.958, 14.141], [7.291, 8.768, 8.89], [8.755, 1.414, 7.875], [3.818, 8.351, 16.595], [0.438, 1.391, 10.278], [7.684, 3.9, 10.366], [8.789, 9.713, 15.636], [1.894, 4.229, 13.024], [2.096, 7.242, 5.478], [6.136, 8.044, 8.0], [7.091, 1.838, 5.746], [4.514, 8.616, 19.902], [9.135, 4.276, 7.095], [0.604, 6.722, 5.966], [6.324, 7.329, 6.536], [3.176, 3.6, 8.73], [0.741, 1.199, 11.827], [3.081, 9.838, 11.325], [7.255, 2.402, 9.895], [7.843, 4.937, 9.113], [9.776, 2.42, 5.6], [7.553, 7.917, 10.218], [6.583, 1.994, 17.524], [1.421, 3.504, 6.765], [3.222, 7.095, 7.801], [0.853, 2.902, 9.767], [3.409, 7.758, 6.323], [8.639, 8.682, 7.931], [3.575, 4.397, 15.671], [4.869, 7.239, 5.814], [1.753, 8.256, 9.547], [10.0, 7.893, 5.701], [8.78, 8.806, 6.282], [1.781, 5.599, 9.606], [7.026, 10.352, 9.138], [9.045, 3.758, 11.283], [1.165, 1.364, 13.344], [6.723, 4.62, 11.464], [1.107, 2.947, 13.653], [5.224, 0.85, 7.154], [3.758, 9.966, 8.84], [10.096, 8.562, 13.657], [2.47, 3.971, 11.509], [0.204, 5.249, 5.345], [0.657, 6.54, 7.583], [2.493, 9.688, 9.826], [5.748, 2.313, 6.633], [9.386, 0.936, 10.197], [6.779, 10.108, 20.059], [6.698, 2.428, 24.182], [8.339, 2.462, 27.822], [9.391, 5.468, 15.034], [0.314, 6.889, 14.35], [2.32, 4.353, 23.649], [0.694, 0.752, 23.581], [8.552, 8.258, 21.158], [4.615, 0.372, 21.783], [3.089, 5.967, 27.815], [1.46, 3.834, 18.441], [10.78, 2.465, 27.765], [5.468, 2.05, 19.829], [8.341, 5.961, 27.817], [3.082, 9.466, 27.819], [10.734, 7.718, 25.808], [9.485, 7.714, 27.394], [4.722, 4.674, 18.851], [6.898, 9.462, 26.294], [2.041, 0.568, 22.093], [9.486, 0.711, 27.397], [7.804, 4.423, 22.521], [8.011, 4.209, 26.005], [1.676, 2.463, 24.19], [1.774, 7.613, 18.807], [4.232, 0.713, 27.395], [5.484, 0.712, 25.81], [8.014, 0.71, 26.008], [0.468, 7.806, 23.655], [5.485, 7.711, 25.808], [4.232, 7.715, 27.392], [4.235, 4.214, 27.396], [5.746, 0.704, 23.531], [9.078, 0.689, 19.436], [9.388, 5.761, 21.009], [1.649, 5.967, 26.288], [10.851, 6.963, 20.102], [4.42, 2.545, 23.151], [6.899, 5.961, 26.293], [8.012, 7.713, 26.006], [5.484, 4.212, 25.812], [10.736, 0.713, 25.809], [9.841, 9.671, 23.046], [10.781, 5.966, 27.762], [1.768, 8.176, 16.995], [5.992, 7.142, 21.966], [10.859, 9.748, 20.227], [2.762, 7.717, 26.0], [2.764, 0.716, 26.003], [10.763, 4.146, 22.701], [6.898, 2.459, 26.295], [7.968, 6.493, 22.278], [1.646, 9.467, 26.289], [6.091, 9.295, 24.073], [5.087, 7.423, 23.787], [10.776, 9.467, 27.764], [1.649, 2.465, 26.291], [3.087, 2.466, 27.82], [9.336, 7.087, 18.64], [4.599, 3.149, 15.806], [1.535, 6.097, 24.154], [9.199, 7.036, 23.599], [5.523, 9.462, 27.762], [9.486, 4.21, 27.392], [5.529, 2.462, 27.768], [5.531, 5.966, 27.768], [8.334, 9.462, 27.827], [2.763, 4.215, 26.005], [6.656, 6.055, 24.123], [5.908, 4.165, 23.463], [10.735, 4.211, 25.806], [6.453, 3.654, 18.967], [1.101, 5.192, 19.801], [3.008, 9.397, 21.193], [2.838, 10.576, 19.663], [8.15, 10.412, 13.23], [6.528, 1.156, 14.651], [3.684, 8.986, 13.706], [10.07, 4.582, 17.634], [4.371, 7.515, 14.929], [5.038, 6.551, 13.418], [3.861, 2.492, 21.128], [0.74, 5.396, 13.029], [6.912, 9.491, 17.517], [2.595, 3.845, 21.744], [3.058, 4.548, 14.111], [2.151, 7.234, 15.002], [9.555, 3.65, 21.376], [4.481, 5.749, 15.954], [9.833, 1.582, 22.187], [7.355, 0.553, 22.392], [6.412, 6.919, 11.67], [2.703, 0.865, 13.472], [5.52, 10.457, 18.8], [10.54, 7.274, 16.344], [5.037, 6.254, 20.19], [2.923, 2.729, 19.393], [7.247, 4.389, 17.158], [5.224, 0.309, 12.742], [10.887, 2.601, 19.878], [1.521, 9.493, 24.227], [6.276, 9.201, 14.944], [0.949, 9.886, 17.313], [7.582, 7.352, 16.212], [4.94, 7.03, 10.637], [6.676, 2.821, 15.701], [8.632, 4.436, 13.239], [6.829, 5.811, 19.648], [6.484, 8.691, 12.597], [8.899, 5.995, 17.084], [4.38, 0.316, 17.499], [6.725, 4.261, 14.346], [8.174, 3.331, 20.03], [3.625, 8.493, 22.803], [3.397, 6.444, 20.896], [8.823, 10.225, 21.303], [4.148, 5.43, 23.687], [1.156, 7.773, 21.748], [5.348, 4.209, 21.403], [0.6, 0.716, 18.864]]}, "run_times": ["melt and quench of 2 cells with the learned potential PET-MAD, 64 runs (192 atoms): 3,184 to 7,906 s each on 4 vCPUs (AMD EPYC, Intel Xeon).", "r²SCAN relaxation, 128 runs (192 atoms): 1,016 to 10,690 s each on 16 vCPUs (AMD EPYC, Intel Xeon).", "HSE06 single point, 4 runs (192 atoms): 844 to 1,442 s each on 16 vCPUs (AMD EPYC)."]}